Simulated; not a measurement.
{"formula": "C12H10Cl2HgN4O2", "space_group": "P2/c", "property": "band gap", "method": {"name": "HSE06, without phonons or spin–orbit coupling, but for the values that name the coupling", "program": "dft", "known_error": "In our tests on 150 semiconductors to which it gave 1 to 4 eV, HSE06 missed the measured gap by 0.3 eV on average, and was up to about 1 eV too narrow in ionic ones."}, "notes": ["The change that spin–orbit coupling makes to the gap is from HSE06 made self-consistent with it."], "structure": {"cell": {"a": 7.23, "b": 4.637, "c": 21.062, "beta": 102.28}, "sites": [["Hg", "2e", 0, 0.1094, 0.25], ["C", "4g", 0.0754, 0.3387, 0.0756], ["C", "4g", 0.0986, 0.4628, 0.4221], ["C", "4g", 0.1039, 0.3239, 0.8761], ["C", "4g", 0.2194, 0.3449, 0.6616], ["C", "4g", 0.2369, 0.4397, 0.1175], ["C", "4g", 0.2732, 0.3535, 0.4652], ["O", "4g", 0.2876, 0.1033, 0.4862], ["N", "4g", 0.0512, 0.2322, 0.665], ["N", "4g", 0.4175, 0.4569, 0.9796], ["H", "4g", 0.0839, 0.1666, 0.0415], ["H", "4g", 0.2361, 0.2287, 0.8701], ["H", "4g", 0.3415, 0.2611, 0.6958], ["H", "4g", 0.3749, 0.3499, 0.1172], ["H", "4g", 0.398, 0.2379, 0.9757], ["Cl", "4g", 0.322, 0.1989, 0.2971]], "relaxed_in": "r²SCAN+rVV10", "starting_structure": "a measured one from the Crystallography Open Database"}, "values": {"band_gap_eV": 3.88, "gap_type": "direct", "valence_top_at": "Γ", "conduction_bottom_at": "Γ", "least_direct_gap_eV": 3.88, "band_gap_with_spin_orbit_eV": 3.88, "least_direct_gap_with_spin_orbit_eV": 3.88}, "ground_state": {"method": "r²SCAN+rVV10", "program": "dft", "energy_above_hull_meV_per_atom": 258, "band_gap_eV": 2.98, "band_gap_with_spin_orbit_eV": 2.98, "magnetic_order": "none"}, "notes_on_the_results": {"notes": ["The remaining notes are on the crystal's structure and ground state.", "Its volume ends 5% smaller than in the measured structure from which it began. The calculation leaves out thermal and zero-point expansion."]}, "run_times": {"this_property": ["HSE06 single point with band energies (62 atoms, 18 k-points, bands at 8 k-points): 67 s on 32 vCPUs (AMD EPYC).", "HSE06 single point (62 atoms, 8 k-points): 24 s on 16 vCPUs (AMD EPYC).", "HSE06+SOC single point (62 atoms, 8 k-points): 90 s on 32 vCPUs (AMD EPYC).", "Together these used 90 vCPU-minutes."]}}